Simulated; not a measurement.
{"formula": "Ta2CuZn3", "space_group": "P6_3/mmc", "property": "relaxed structure and formation energy", "method": {"name": "r²SCAN", "program": "dft", "known_error": "On alloys and other crystals with few anions or none in our tests, it missed measured formation enthalpies by 0.05 eV per atom and volumes by 1.5% on average. Its competing phases and elements may have used any of our builds. Put on one zero, their energies agreed within 0.13 meV per atom in nine of ten, but about one magnetic run in fifty ended in another state."}, "notes": ["A learned potential took the relaxation's first steps, and DFT finished it. No distortion of lower symmetry was looked for, except any that an order of spins or orbitals brings, so the crystal may be unstable against one.", "The values with spin–orbit coupling rest on a further run, with no atom moved and the spins started along c. All the others leave it out.", "The hull is built from a list of measured and predicted phases of these elements, in the same method. Most of those were relaxed by a learned potential and then loosely by DFT, which in a few left the potential's cell as it was.", "In our tests the cohesive energies of 22 transition metals missed by 0.4 eV per atom on average, and a compound carries its elements' errors in proportion.", "The states at the Fermi level are averaged over about 0.1 eV.", "The formation energy is relative to bcc Ta, fcc Cu and hcp Zn.", "Our list of phases has no other structure of this formula, so none was compared."], "caution": "Some of these results are doubtful; see the notes after them.", "values": {"formation_energy_eV_per_atom": -0.098, "energy_above_hull_meV_per_atom": 40, "cohesive_energy_eV_per_atom": 4.13, "band_gap_eV": 0.0, "states_at_fermi_level_per_eV_per_atom": 0.82, "unenhanced_sommerfeld_coefficient_mJ_per_K2_per_mol_of_atoms": 1.92, "density_g_per_cm3": 12.05, "volume_Å3_per_atom": 14.27, "magnetic_order": "ferromagnetic", "kind_of_order_is_decided_in_this_method": false, "net_moment_μB_per_formula_unit": 0.5, "formation_energy_with_spin_orbit_eV_per_atom": -0.098, "band_gap_with_spin_orbit_eV": 0.0, "states_at_fermi_level_with_spin_orbit_per_eV_per_atom": 0.83, "dimensions_of_bonding": 3, "is_polar": false, "nearest_neighbours_Å": {"Zn–Zn": 2.44, "Cu–Zn": 2.47, "Ta–Zn": 2.88}, "neighbours": {"Ta": "9 Zn (3 at 2.88 and 6 at 2.89 Å), 4 Ta (1 at 2.91 and 3 at 3.07 Å) and 3 Cu at 2.93 Å", "Cu": "6 Zn at 2.47 Å and 6 Ta at 2.93 Å [icosahedron]", "Zn": "4 Zn (2 at 2.44 and 2 at 2.55 Å), 2 Cu at 2.47 Å and 6 Ta (2 at 2.88 and 4 at 2.89 Å) [icosahedron]"}, "shortest_distances_of_other_pairs_Å": {"Cu–Cu": 3.97}, "lowest_mixture_of_other_formulas": [{"formula": "Ta6Zn7", "space_group": "R-3m", "share_of_atoms": 0.722, "formation_energy_eV_per_atom": -0.154, "structure_is_from": "the Materials Project"}, {"formula": "Cu3Zn", "space_group": "Pm-3m", "share_of_atoms": 0.164, "formation_energy_eV_per_atom": -0.076, "structure_is_by_analogy": true}, {"formula": "Cu5Zn8", "space_group": "I-43m", "share_of_atoms": 0.114, "formation_energy_eV_per_atom": -0.126, "structure_is_from": "the Materials Project"}], "energy_above_that_mixture_meV_per_atom": 40}, "structure": {"cell": {"a": 4.991, "c": 7.94}, "sites": [["Ta", "4f", "1/3", "2/3", 0.0665], ["Cu", "2a", 0, 0, 0], ["Zn", "6h", 0.8298, 0.6596, 0.25]], "relaxed_in": "r²SCAN", "before_relaxation": {"source": "a calculated one from the Alexandria database", "space_group": "P6_3/mmc", "cell": {"a": 5.043, "c": 8.014}, "sites": [["Ta", "4f", "1/3", "2/3", 0.0663], ["Cu", "2a", 0, 0, 0], ["Zn", "6h", 0.8295, 0.659, 0.25]]}}, "notes_on_the_results": {"notes": ["The magnetic order is undecided, since the lowest states are too close to rank with confidence. DFT often gives a metal weak moments that the real one lacks, so this one's may not be real."]}, "run_times": {"relaxation_and_ground_state": ["The learned potential PET-MAD, first guess at the structure, which DFT may not use (12 atoms): 12 s on 4 vCPUs (AMD EPYC).", "r²SCAN single point, 8 runs (12 atoms): from 8 s (245 k-points, light settings) to 28 s (245 k-points, spin-polarised, light settings) on 4 vCPUs (AMD EPYC), summing to 2.2 min.", "r²SCAN single point, 3 runs (spin-polarised): from 14 s (12 atoms, 700 k-points) to 59 s (24 atoms, 120 k-points, light settings) on 16 vCPUs (AMD EPYC), summing to 1.7 min.", "r²SCAN relaxation (12 atoms, 320 k-points, spin-polarised, 4 steps): 11 s on 16 vCPUs (AMD EPYC).", "r²SCAN single point with band energies (12 atoms, 700 k-points, bands at 129 k-points, spin-polarised): 21 s on 16 vCPUs (AMD EPYC).", "r²SCAN single point with density of states (12 atoms, 144 k-points, 1,152-point k-mesh for the density of states, spin-polarised): 14 s on 16 vCPUs (AMD EPYC).", "r²SCAN+SOC single point with density of states (12 atoms, 144 k-points, 1,152-point k-mesh for the density of states): 33 s on 16 vCPUs (AMD EPYC).", "Together these used 59 vCPU-minutes."]}}